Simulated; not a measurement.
{"formula": "CaY3Ti4O12", "space_group": "P1", "property": "dielectric response", "method": {"name": "r²SCAN+U (U = 1.4 eV on Ti) finite displacements for the vibrations and the Born charges, by forces and Berry phases, and HSE06 perturbation theory for the electronic permittivity, at 0 K, in its magnetic order", "program": "dft", "known_error": "In our tests of this method on magnetic insulators in which HSE06 gave a value, most of them with a U, the electronic permittivity was typically 5% from the measured one (12 crystals, whose mean errors reached 10%), and the static one typically 7% (15, many measured at room temperature, whose mean errors reached 21%)."}, "notes": ["Perturbation theory here doesn't take r²SCAN with spin, so the electronic permittivity is HSE06's, on the same structure.", "The indices and the reflectance, at normal incidence, hold well below the gap and above the vibrations, and the polarisability is by Clausius and Mossotti's relation. A single permittivity is a mean over directions, and the single index and the reflectance follow from the mean electronic permittivity. The principal indices are listed lowest first, and the birefringence is their spread.", "Tensors have x along a and y in the plane of a and b, and a Born tensor is that of the atom at its site's listed position, with a row for each direction of the field. An element's sites are numbered in the structure's order.", "The listed frequencies are harmonic, at Γ and transverse, with each degenerate set given once. Stability away from Γ wasn't calculated.", "The static permittivity is for a cell that keeps its shape, so it leaves out any part from a piezoelectric strain.", "The remaining notes are on the crystal's structure and ground state.", "r²SCAN+U can choose the wrong magnetic order, or give one to a crystal that really has none.", "A U can give moments to a compound with one d electron that really has none, as it does the metal SrVO₃, and VO₂, whose ions really pair.", "With a U, an order of the d orbitals can distort a crystal far more than it really does."], "caution": "Some of these results are doubtful; see the notes after them.", "structure": {"cell": {"a": 5.355, "b": 5.631, "c": 7.667, "alpha": 89.85, "beta": 89.94, "gamma": 89.98}, "sites": [["Ca", "1a", 0, 0, 0], ["Y", "1a", 0.4662, 0.5074, 0.9986], ["Y", "1a", 0.5052, 0.3702, 0.5043], ["Y", "1a", 0.968, 0.8672, 0.5053], ["Ti", "1a", 0.4833, 0.9393, 0.7532], ["Ti", "1a", 0.4843, 0.9397, 0.249], ["Ti", "1a", 0.9883, 0.4352, 0.7537], ["Ti", "1a", 0.9877, 0.4359, 0.2501], ["O", "1a", 0.0998, 0.4756, 0.4961], ["O", "1a", 0.1874, 0.7451, 0.8003], ["O", "1a", 0.1966, 0.7422, 0.1983], ["O", "1a", 0.2998, 0.2571, 0.7993], ["O", "1a", 0.3094, 0.2428, 0.1979], ["O", "1a", 0.3671, 0.9809, 0.495], ["O", "1a", 0.5866, 0.8998, 0.0111], ["O", "1a", 0.6792, 0.6468, 0.3174], ["O", "1a", 0.6844, 0.6281, 0.6989], ["O", "1a", 0.7817, 0.1301, 0.3178], ["O", "1a", 0.7869, 0.1276, 0.6937], ["O", "1a", 0.8704, 0.4063, 0.0095]], "relaxed_in": "r²SCAN+U (U = 1.4 eV on Ti)", "starting_structure": "a calculated one from the Materials Project"}, "values": {"static_permittivity": 23.2, "electronic_permittivity": 4.95, "ionic_permittivity": 18.2, "refractive_index": 2.23, "principal_refractive_indices": [2.2, 2.209, 2.268], "birefringence": 0.069, "reflectance_below_the_gap": 0.144, "electronic_polarisability_Å3_per_formula_unit": 31.4, "static_permittivity_tensor": [[22.0, -0.3, 0.4], [-0.3, 22.1, 0.2], [0.4, 0.2, 25.5]], "electronic_permittivity_tensor": [[4.98, 0.14, 0.02], [0.14, 5.03, 0], [0.02, 0, 4.85]], "born_charges_e": [{"site": "Ca", "mean": 2.45, "tensor": [[2.63, -0.21, -0.01], [-0.09, 2.41, -0.05], [-0.12, -0.03, 2.31]]}, {"site": "Y1", "mean": 3.81, "tensor": [[3.8, 0.14, 0.05], [0.21, 3.98, -0.11], [0.18, 0.18, 3.66]]}, {"site": "Y2", "mean": 3.94, "tensor": [[3.85, 0.26, 0.02], [0.2, 4.07, 0.03], [0.12, 0.06, 3.91]]}, {"site": "Y3", "mean": 3.94, "tensor": [[4.18, -0.46, 0], [-0.19, 3.82, 0], [-0.19, -0.02, 3.83]]}, {"site": "Ti1", "mean": 3.7, "tensor": [[4.0, 0.64, -0.48], [0.85, 3.86, -0.43], [-0.26, 0.04, 3.23]]}, {"site": "Ti2", "mean": 5.89, "tensor": [[5.66, -0.28, 0.66], [0.64, 6.24, 0.28], [-0.5, 0.75, 5.75]]}, {"site": "Ti3", "mean": 3.73, "tensor": [[4.16, -0.49, 0.24], [-0.72, 3.5, -0.25], [-0.12, -0.08, 3.54]]}, {"site": "Ti4", "mean": 3.68, "tensor": [[3.44, -0.07, 0.44], [-0.08, 3.22, 0.06], [0.69, 0.35, 4.39]]}, {"site": "O1", "mean": -2.67, "tensor": [[-2.46, 0.38, -0.14], [0.51, -2.01, 0.03], [-0.22, -0.2, -3.56]]}, {"site": "O2", "mean": -2.48, "tensor": [[-2.76, -0.64, 0.05], [-0.84, -2.71, 0.13], [-0.16, 0.02, -1.98]]}, {"site": "O3", "mean": -2.53, "tensor": [[-3.07, -0.9, -0.13], [-1.07, -2.67, -0.14], [0.06, -0.1, -1.85]]}, {"site": "O4", "mean": -2.49, "tensor": [[-2.7, 0.54, -0.21], [0.8, -2.77, -0.13], [-0.16, -0.14, -1.99]]}, {"site": "O5", "mean": -2.63, "tensor": [[-2.44, 1.1, -0.19], [0.81, -3.48, 0.46], [0.03, 0.2, -1.96]]}, {"site": "O6", "mean": -2.81, "tensor": [[-2.46, -0.42, 0.25], [-0.51, -2.07, -0.08], [0.48, -0.41, -3.89]]}, {"site": "O7", "mean": -2.53, "tensor": [[-1.98, -0.21, 0.27], [-0.31, -1.97, -0.08], [0.68, -0.67, -3.63]]}, {"site": "O8", "mean": -2.62, "tensor": [[-2.58, 1.01, -0.37], [0.56, -3.13, 0.36], [-0.19, 0.33, -2.13]]}, {"site": "O9", "mean": -2.55, "tensor": [[-2.83, 0.64, -0.18], [0.57, -2.75, 0], [-0.03, -0.2, -2.06]]}, {"site": "O10", "mean": -2.68, "tensor": [[-3.05, -0.64, -0.33], [-1.0, -2.95, -0.01], [-0.27, 0.12, -2.02]]}, {"site": "O11", "mean": -2.61, "tensor": [[-2.86, -0.66, 0.25], [-0.68, -2.92, -0.1], [0.3, -0.08, -2.05]]}, {"site": "O12", "mean": -2.57, "tensor": [[-2.54, 0.27, -0.19], [0.32, -1.68, 0], [-0.33, -0.15, -3.49]]}], "infrared_active_frequencies_cm-1": [112, 130, 141, 151, 157, 158, 160, 168, 181, 183, 196, 203, 217, 229, 239, 251, 259, 273, 276, 283, 292, 296, 301, 309, 313, 319, 333, 339, 343, 351, 358, 364, 368, 375, 379, 397, 409, 419, 445, 448, 452, 475, 476, 482, 484, 495, 502, 515, 518, 521, 523, 526, 546, 564, 640, 661, 672], "permittivity_that_each_adds": [0.26, 0.36, 0.27, 0.2, 0.63, 0.08, 1.9, 0.62, 0.05, 0.19, 0.38, 1.22, 0.38, 0.05, 0.63, 0.05, 0.22, 0.47, 0.36, 0.04, 0.51, 0.12, 1.64, 0.2, 0.04, 1.32, 0.13, 0.05, 1.39, 0.49, 0.23, 0.21, 0.47, 0.27, 0.38, 0.29, 0.63, 0.09, 0.16, 0.14, 0.03, 0.01, 0.0, 0.03, 0.02, 0.03, 0.01, 0.07, 0.02, 0.27, 0.07, 0.16, 0.24, 0.16, 0.01, 0.01, 0.0], "other_optical_frequencies_cm-1": [], "highest_polar_longitudinal_frequency_cm-1": 722}, "ground_state": {"method": "r²SCAN+U", "program": "dft", "energy_above_hull_meV_per_atom": 0, "magnetic_order": "ferrimagnetic", "kind_of_order_is_decided_in_this_method": false}, "notes_on_the_results": {"notes": ["Of the 18.2 that the ions add to the mean permittivity, 1.90 comes from the vibration at 160 cm⁻¹ (kinetic energy 45% O, 37% Y and 10% Ca) and 1.64 from that at 301 cm⁻¹ (51% O and 48% Ti). The lowest vibration that adds 0.1 or more is at 112 cm⁻¹ (60% Y, 20% O and 13% Ti), and adds 0.26. The polar vibrations' mean frequency, weighted by what each adds and taken over inverse squares, is 227 cm⁻¹.", "The lowest optical vibration's kinetic energy is 60% Y, 20% O and 13% Ti, and the highest one's 100% O.", "Where the gap without exact exchange is narrow or closed, as it is here, HSE06's electronic permittivity can be far off.", "Whether it has a gap depends on its magnetic state, since it is a metal in at least one other that was tried.", "For comparison, the crystal was relaxed again and calculated wholly in PBEsol, with a U of 4 eV on Ti. Its volume there is 0.5% smaller. Its gap on the k-mesh is then 1.77 eV. That gives a mean electronic permittivity of 5.19 and a static one of 22.6, with the lowest vibration at 110 cm⁻¹. That relaxation, and any run in PBEsol with phonons or Berry phases, count in this record's times, but not in its values.", "The remaining notes are on the crystal's structure and ground state.", "The crystal's relaxation began in space group Pm with 20 atoms in the primitive cell, and didn't keep that symmetry.", "Against the structure on which the magnetic orders were first compared, the lowest one's relaxation shifts atoms by up to 0.09 Å."]}, "run_times": {"this_property": ["r²SCAN+U finite-difference Γ-point phonons with their ground state (20 atoms, 96 k-points, spin-polarised): 56 min on 16 vCPUs (Intel Xeon).", "r²SCAN+U single point with Berry-phase polarisation, 121 runs (20 atoms, 245 k-points, spin-polarised): 41 s to 3.3 min each on 16 vCPUs, summing to 3.9 h.", "HSE06 single point (20 atoms, 36 k-points, spin-polarised): 13 min on 16 vCPUs (Intel Xeon).", "HSE06 DFPT permittivity and Born charges with their ground state (20 atoms, 36 k-points, further k-points of its own for the field's response, spin-polarised): 22 min on 32 vCPUs (Intel Xeon).", "PBEsol+U single point, 4 runs (20 atoms, spin-polarised): from 26 s (24 k-points, light settings) to 47 s (36 k-points) on 4 vCPUs (Intel Xeon), summing to 2.4 min.", "PBEsol+U single point (20 atoms, 180 k-points, spin-polarised): 43 s on 16 vCPUs (Intel Xeon).", "PBEsol+U search for the lowest filling of the orbitals, 2 runs (20 atoms, 12 k-points, spin-polarised, light settings): 25 s to 2.4 min each on 4 vCPUs (Intel Xeon).", "PBEsol+U relaxation (20 atoms, 36 k-points, spin-polarised, 7 steps): 54 s on 16 vCPUs (Intel Xeon).", "PBEsol+U single point with band energies, 2 runs (20 atoms, 180 k-points, spin-polarised): 69 s (bands at 98 k-points) and 2.3 min (bands at 155 k-points) on 16 vCPUs (Intel Xeon).", "PBEsol+U DFPT Γ-point phonons, permittivity and Born charges with their ground state (20 atoms, 64 k-points, further k-points of its own for the field's response, spin-polarised): 9.9 min on 16 vCPUs (Intel Xeon).", "Together these used 97 vCPU-hours."]}}